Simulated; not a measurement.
{"formula": "LaZn4Ga2", "space_group": "Cmmm", "property": "orbital make-up of the electronic states", "method": {"name": "r²SCAN, with Löwdin's projections of the states", "program": "our DFT code", "known_error": "In our tests on 61 crystals, our DFT code and VASP agreed within 0.05 eV on a centre and 1 point on a share nine times in ten, but another choice of orbitals often changes a share by 10 to 60% of itself, and typically moves a centre by 0.1 eV, or by 0.3 for an early metal's d and 0.7 for a metal's p."}, "notes": ["Our DFT code projects the states on free atoms' orbitals, made orthogonal by Löwdin's method, and our own script averages over energy, so counts and shares are approximate.", "A shell's centre is the mean energy of the middle 80% of its filled states, over all its element's atoms, and its marks are the means around their 10% and 90% points. Its count includes its share of the bonds, so a formally empty shell has one too.", "In our tests against measurement (in arXiv:1505.05245 and arXiv:2007.11150), r²SCAN put the d states of Zn and Cd 1.6 to 3.2 eV too high.", "Energies are from the Fermi level, and states are counted down to −12 eV, or −17 for La 5d, Zn 3d, Ga 4s and Ga 4p. A shell may have gaps between its marks, so its centre is a mean and needn't be a level. Weight in a distant band can pull a mark far out, and the centre too.", "Densities of states are of both spins, and are converged to about 5%, except beside narrow peaks and in dips. Those at the Fermi level are averaged over about 0.1 eV, so beside a steep edge they take in its tail.", "The rest of the states lies in shells that aren't named, such as most elements' outer s, or in no orbital, as between the atoms. Most metals' empty p shells aren't projected on, so their neighbours' counts and shares take in part of that weight.", "The d shell of La is wide enough to take in part of the neighbours' states, so its weight in the filled states and at the Fermi level can be too high.", "The f shell of La is empty in the free atom, so its count is mixed in from other states, and its weight in the filled states and at the Fermi level depends much on the projection."], "values": {"filled_shells": {"La 5d": {"electrons_per_atom": 2.5, "centre_eV": -2.44, "lower_mark_eV": -7.2, "upper_mark_eV": -0.4}, "La 4f": {"electrons_per_atom": 0.2, "centre_eV": -1.54, "lower_mark_eV": -5.0, "upper_mark_eV": -0.2}, "Zn 3d": {"electrons_per_atom": 10.0, "centre_eV": -7.81, "lower_mark_eV": -8.3, "upper_mark_eV": -7.4}, "Ga 4s": {"electrons_per_atom": 1.3, "centre_eV": -6.97, "lower_mark_eV": -9.4, "upper_mark_eV": -2.4}, "Ga 4p": {"electrons_per_atom": 2.9, "centre_eV": -3.12, "lower_mark_eV": -7.4, "upper_mark_eV": -0.8}}, "states_at_the_fermi_level_per_eV_per_atom": 0.3, "mean_states_per_eV_per_atom_in_ranges_from_the_fermi_level": {"−1.5 to 0 eV": 0.35, "−0.3 to 0 eV": 0.29, "0 to 0.3 eV": 0.32, "0 to 1.5 eV": 0.34}, "shares_at_the_fermi_level_percent": {"Ga 4p": 30, "La 5d": 29, "La 4f": 6, "Ga 4s": 5, "Zn 3d": 2, "the rest": 28}, "states_at_the_fermi_level_per_eV_per_atom_of_its_element": {"La 5d": 0.62, "La 4f": 0.12, "Zn 3d": 0.01, "Ga 4s": 0.056, "Ga 4p": 0.32}}, "structure": {"cell": {"a": 4.245, "b": 14.074, "c": 4.213}, "sites": [["La", "2a", 0, 0, 0], ["Zn", "4i", 0, 0.3065, 0], ["Zn", "4j", 0, 0.187, 0.5], ["Ga", "4j", 0, 0.4103, 0.5]], "relaxed_in": "r²SCAN", "starting_structure": "a calculated one from the Alexandria database"}, "ground_state": {"method": "r²SCAN", "program": "our DFT code", "energy_above_hull_meV_per_atom": 57, "magnetic_order": "none"}, "notes_on_the_results": {"notes": ["Within 1.5 eV of the Fermi level the density of states, per eV and atom and averaged over about 0.1 eV, is highest (0.60) at the upper end of that range. Within 1.5 eV of the Fermi level it is lowest (0.21) at +0.70 eV."]}, "run_times": {"this_property": ["Our DFT code, r²SCAN single point with density of states (7 atoms, 9×9×9 k-mesh, 16×16×16 k-mesh for the density of states): 25 s on 16 vCPUs (AMD EPYC)."]}}